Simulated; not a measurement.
{"formula": "CaIr2Si2", "space_group": "I4/mmm", "property": "electron–phonon coupling and superconductivity", "method": {"name": "Harmonic phonons and their coupling to the electrons by linear response in r²SCAN, without spin–orbit coupling, and then the isotropic Eliashberg equations, with an assumed μ* of 0.13, the conventional value (arXiv:cond-mat/9604124), which we take at the phonons' root mean square energy", "program": "dft", "known_error": "In our tests on 39 superconductors it gave 0.3 to 5.5 times the measured transition temperature, and typically 1.3 times, on 20 its λ was typically 1.5 times the value inferred from experiment, and a few metals that hardly superconduct, or don't, got transitions of up to 12 K."}, "notes": ["The mesh of phonons stands for a supercell 12 Å wide. The electrons' smearing of 0.4 eV, with which the phonons were calculated, can hide a weak charge-density wave. For the sums over the Fermi surface, the phonons and their coupling were interpolated onto a much denser mesh.", "Spin–orbit coupling is left out, which may matter with Ir.", "A transition temperature of zero means that none was found down to 0.1 K."], "structure": {"cell": {"a": 4.087, "c": 9.98}, "sites": [["Ca", "2a", 0, 0, 0], ["Ir", "4d", 0, 0.5, 0.25], ["Si", "4e", 0, 0, 0.3738]], "relaxed_in": "r²SCAN", "starting_structure": "a calculated one from the Open Quantum Materials Database"}, "values": {"electron_phonon_coupling_lambda": 0.21, "lambda_by_the_element_that_moves": {"Ca": 0.03, "Ir": 0.11, "Si": 0.08}, "three_lowest_branches_share_of_lambda_percent": 27, "most_strongly_coupled_share_of_the_zone_that_gives_half_of_lambda_percent": 43, "superconducting_temperature_K": 0.0, "superconducting_temperature_at_other_mu_star_K": {"0.10": 0, "0.16": 0}, "superconducting_temperature_anisotropic_K": 0.0, "sommerfeld_coefficient_with_phonon_enhancement_mJ_per_K2_per_mol_of_formula_units": 3.6, "states_of_both_spins_at_fermi_level_per_eV_per_atom": 0.25, "plasma_energy_eV": 4.6, "root_mean_square_fermi_speed_1e6_m_per_s": 0.73, "coupling_weighted_logarithmic_mean_phonon_energy_meV": 23, "coupling_weighted_root_mean_square_phonon_energy_meV": 31, "lambda_times_mean_square_phonon_energy_meV2": 200, "phonon_energy_below_which_half_of_lambda_lies_meV": 20, "highest_phonon_energy_meV": 56}, "ground_state": {"method": "r²SCAN", "program": "dft", "energy_above_hull_meV_per_atom": 0, "magnetic_order": "none"}, "notes_on_the_results": {"notes": ["With an eighth of the points on the mesh for the Fermi surface, λ comes out within 1%. The full mesh's density of states is within 3% of the converged one. The phonons' own mesh wasn't refined. At q = (0.5, 0, 0.5) in the reciprocal axes of the cell that is given, where a distortion would double the primitive cell, the phonons are merely interpolated, so an instability there could be missed."]}, "run_times": {"this_property": ["r²SCAN single point, 2 runs (5 atoms): 7 s (128 k-points) and 9 s (1,125 k-points) on 4 vCPUs (Intel Xeon).", "r²SCAN relaxation (5 atoms, 512 k-points, 5 steps): 15 s on 4 vCPUs (Intel Xeon).", "r²SCAN DFPT electron–phonon coupling with its ground state, Boltzmann resistivity and Eliashberg equations (5 atoms, 432 k-points, 16-point q-mesh, 16,000-point fine k- and q-mesh): 87 min on 16 vCPUs (Intel Xeon).", "Together these used 23 vCPU-hours."]}}